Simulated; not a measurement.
{"formula": "C28H22Cl4N2Pt", "space_group": "P-1", "property": "Bader charges", "method": {"name": "r²SCAN+rVV10, with Bader's analysis of the density", "program": "our DFT code", "known_error": "In our tests on over 100 crystals, our DFT code's and VASP's mean charges of an element differed by 0.01 e in the median, and by about 0.3 e at most, in perchlorates, where our DFT code's match a calculation with all the electrons."}, "notes": ["Sites are numbered by element in the order of the structure's list, and are given only where an element's atoms differ by 0.05 e or more.", "A Bader charge is not an oxidation state: in a salt it's usually smaller, and in an alloy it also counts how the atoms share the space.", "Our own script averages the atoms' charges, and gives any maximum of the density on a bond between two like atoms of a non-metal or metalloid to those atoms.", "The values leave out spin–orbit coupling."], "caution": "The crystal's structure or ground state is in some doubt; see the notes after the results.", "structure": {"cell": {"a": 5.779, "b": 10.859, "c": 10.995, "alpha": 90.12, "beta": 99.06, "gamma": 99.72}, "sites": [["N", "2i", 0.2791, 0.0958, 0.1012], ["H", "2i", 0.0255, 0.5601, 0.7212], ["H", "2i", 0.0377, 0.3382, 0.767], ["H", "2i", 0.0851, 0.8768, 0.606], ["H", "2i", 0.099, 0.9237, 0.3867], ["H", "2i", 0.2121, 0.7785, 0.7835], ["H", "2i", 0.2202, 0.5664, 0.0861], ["H", "2i", 0.2321, 0.3454, 0.1278], ["H", "2i", 0.2817, 0.2477, 0.5981], ["H", "2i", 0.2983, 0.2972, 0.3801], ["H", "2i", 0.4136, 0.2745, 0.8633], ["H", "2i", 0.4141, 0.8615, 0.2843], ["Pt", "1a", 0, 0, 0], ["C", "2i", 0.1909, 0.5323, 0.7634], ["C", "2i", 0.1979, 0.4076, 0.7886], ["C", "2i", 0.2234, 0.8494, 0.561], ["C", "2i", 0.232, 0.8763, 0.4381], ["C", "2i", 0.3794, 0.7569, 0.7613], ["C", "2i", 0.396, 0.6218, 0.7926], ["C", "2i", 0.3926, 0.7871, 0.6266], ["C", "2i", 0.4099, 0.3717, 0.8426], ["C", "2i", 0.3854, 0.5394, 0.1293], ["C", "2i", 0.4098, 0.8416, 0.3806], ["C", "2i", 0.392, 0.4143, 0.1538], ["C", "2i", 0.4198, 0.2198, 0.5535], ["C", "2i", 0.4354, 0.1588, 0.1604], ["C", "2i", 0.4283, 0.2471, 0.4307], ["Cl", "2i", 0.1778, 0.035, 0.8241], ["Cl", "2i", 0.156, 0.8155, 0.0308]], "relaxed_in": "r²SCAN+rVV10", "starting_structure": "a measured one from the Crystallography Open Database"}, "values": {"mean_charges_e": {"N": -1.33, "H": 0.07, "Pt": 1.32, "C": 0.06, "Cl": -0.42}, "charges_of_unlike_sites_e": {"H1": 0.04, "H2": 0.07, "H3": 0.06, "H4": 0.07, "H5": 0.12, "H6": 0.06, "H7": 0.05, "H8": 0.06, "H9": 0.04, "H10": 0.08, "H11": 0.07, "C1": -0.03, "C2": -0.03, "C3": -0.03, "C4": -0.03, "C5": 0.15, "C6": -0.04, "C7": -0.04, "C8": -0.03, "C9": -0.02, "C10": -0.03, "C11": -0.04, "C12": -0.03, "C13": 1.05, "C14": -0.04}, "mean_basin_volumes_Å3": {"N": 16.9, "H": 6.8, "Pt": 13.5, "C": 11.1, "Cl": 29.8}}, "ground_state": {"method": "r²SCAN+rVV10", "program": "our DFT code", "energy_above_hull_meV_per_atom": 234, "magnetic_order": "none"}, "notes_on_the_results": {"notes": ["The basins leave out 7% of the cell, where the density is under 0.001 electrons per bohr³.", "The remaining notes are on the crystal's structure and ground state.", "In our tests on crystals of molecules, so narrow a gap in r²SCAN+rVV10 was typically 25 to 40% narrower than HSE06's."]}, "run_times": {"this_property": ["Our DFT code, r²SCAN+rVV10 single point with Bader charges (57 atoms, 72 k-points): 52 s on 16 vCPUs (Intel Xeon)."]}}